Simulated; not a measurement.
{"material": "PbTiO₃/Sr₀.₅Pb₀.₅HfO₃ on KTaO₃(001)", "family": "junctions of perovskite oxides", "design": {"substrate": "KTaO3", "face": "001", "first": "PbTiO3", "second": "Sr0.5Pb0.5HfO3"}, "junction": "PbTiO₃/Sr₀.₅Pb₀.₅HfO₃ on KTaO₃(001)", "structure": "perovskite", "substrate": "KTaO₃", "face": "(001)", "method": {"program": "dft", "version": "0.2.0 for most permittivities and relaxations of superlattices", "settings": "PAW at 520 eV. Each layer is relaxed in r²SCAN as a strained bulk crystal. Its band edges are those of a dielectric-dependent hybrid, which is PBE0 with its share of exact exchange set once to the inverse of the layer's electronic permittivity in r²SCAN. r²SCAN adds the shifts from a finer k-mesh and from spin–orbit coupling. The potentials at the atoms of an r²SCAN superlattice line up the two layers, whose middles are held while the interfaces relax, and the barriers are the mean of its two interfaces'."}, "check_against_measurements": {"summary": "The barrier for holes was compared with five measured junctions (Schafranek et al., 2011; Treske et al., 2015; Baniecki et al., 2017; Kim et al., 2019; Hoffmann et al., 2026), which are too few for a verdict. Two of the five are photoemission values that their authors think 0.3 and 0.4 eV too small, and two more junctions were left out since laboratories disagree. Its mean error was 0.58 eV in a value, more than the measured values' mean size of 0.34 eV, and 0.43 eV in a change between two junctions, which beats predicting no change (0.73 eV) only through one of the five. Two barriers calculated as 1.1 eV were measured as 0.16 and 0.30 eV, and one calculated as −0.54 eV as 0.15 eV. HSE06, which hadn't been chosen beforehand, did better on the same five, with 0.37 eV in a value and 0.16 eV in a change. The barrier for electrons did worse than predicting no change, with a mean error of 1.2 eV on six junctions, whose values were derived from valence offsets and gaps, or from tunnelling fits that their authors call underestimates (Kim et al., 2017 and 2019; Cho et al., 2021). Alloys and the gaps are unchecked.", "properties": {"barrier for holes": {"bar": "missed, with too few cases, an error in a change of 0.43 eV, against a bar of 0.35 and 0.73 for predicting no change, and an error in a value of 0.58 eV, against a bar of 0.17", "least_change_taken_as_resolved": "0.75 eV"}}, "failed": {"barrier for electrons": "an error in a change of 0.83 eV, against a bar of 0.13 and 0.27 for predicting no change"}}, "warnings": "An alloy is one small ordered cell, the interfaces are undoped, and the atoms don't vibrate. Whether a layer could be grown, or would relax its strain, separate or take another structure, is untested. Each bulk layer keeps a centre of inversion, so a ferroelectric is calculated unpolarised. The superlattice's free planes can polarise. In five junctions with a titanate, barring their moves in the plane changed the r²SCAN line-up by up to 0.05 eV. Relaxed in the DFT code's r²SCAN, eleven alloys' lattice constants lay from 0.1% below to 0.8% above the interpolated ones, so an alloy's strains can be out by that much. Two B cations in equal amounts are in rock-salt order, whose gap may be far from a random alloy's. The layers share an AO plane at one interface and a BO₂ plane at the other, and the barriers are the mean of the two. Those planes leave no charge even where the cations' valences differ, so any electron gas is left out.", "definitions": "The barrier for electrons is the second layer's conduction edge less the first's, and that for holes is the first's valence edge less the second's. Of the four methods, the last is the result, and the only one that the check against measurements speaks of. The substrate only sets the lattice in the plane. Strain is positive under tension, against a lattice that in an alloy is interpolated linearly between calculated ones.", "barriers_from_the_first_layer_into_the_second_eV": {"r²SCAN": {"electrons": 1.848, "holes": 0.07}, "HSE06": {"electrons": 1.581, "holes": 0.112}, "dielectric-dependent hybrid": {"electrons": 1.84, "holes": 0.396}, "that hybrid with spin–orbit coupling": {"electrons": 1.126, "holes": 0.382}}, "calculated_alignment": "straddling (type I)", "layers": [{"material": "PbTiO₃", "is_an_ordered_model_of_an_alloy": false, "strains_along_the_cell_vectors_in_the_plane_percent": [1.42, 1.42], "principal_strains_in_the_plane_percent": [1.42, 1.42], "strain_along_the_growth_percent": -1.2, "mean_bonds_A": {"Ti–O": 1.982}, "mean_B_O_B_angles_degrees": {"in the plane": 173.6, "across the plane": 171.4}, "electronic_permittivity_r2scan": 7.62, "share_of_exact_exchange": 0.131, "orbitals_of_the_edges_r2scan": {"valence": {"O 2p": 0.74, "Pb 6s": 0.259}, "conduction": {"Ti 3d": 0.998}}, "gap_eV": {"r²SCAN": 1.765, "HSE06": 2.583, "dielectric-dependent hybrid": 2.396, "that hybrid with spin–orbit coupling": 2.368}, "structure_before_relaxing_A": {"symbols": ["O", "O", "O", "O", "O", "O", "O", "O", "O", "O", "O", "O", "Ti", "Ti", "Ti", "Ti", "Pb", "Pb", "Pb", "Pb"], "cell": [[5.643, 0.0, 0.0], [0.0, 5.643, 0.0], [0.0, 0.0, 7.802716]], "positions": [[1.269675, 1.551825, -0.19506], [4.091175, 1.269675, 0.19506], [1.551825, 4.373325, -0.19506], [4.373325, 4.091175, 0.19506], [0.282161, 0.0, 1.950679], [2.539339, 2.8215, 1.950679], [1.269675, 1.551825, 4.096418], [4.091175, 1.269675, 3.706298], [1.551825, 4.373325, 4.096418], [4.373325, 4.091175, 3.706298], [-0.282161, 0.0, 5.852037], [3.103661, 2.8215, 5.852037], [0.0, 0.0, 0.0], [2.8215, 2.8215, 0.0], [0.0, 0.0, 3.901358], [2.8215, 2.8215, 3.901358], [2.8215, 0.0, 1.950679], [0.0, 2.8215, 1.950679], [2.8215, 0.0, 5.852037], [0.0, 2.8215, 5.852037]]}, "structure_after_relaxing_A": {"symbols": ["O", "O", "O", "O", "O", "O", "O", "O", "O", "O", "O", "O", "Ti", "Ti", "Ti", "Ti", "Pb", "Pb", "Pb", "Pb"], "cell": [[5.643, 0.0, 0.0], [0.0, 5.643, 0.0], [0.0, 0.0, 7.774371]], "positions": [[1.410413, 1.411057, 7.66237], [4.231913, 1.410443, 0.112001], [1.411087, 4.232557, 7.66237], [4.232587, 4.231943, 0.112001], [0.146662, -0.00026, 1.943593], [2.674838, 2.82124, 1.943593], [1.410413, 1.411057, 3.999187], [4.231913, 1.410443, 3.775184], [1.411087, 4.232557, 3.999187], [4.232587, 4.231943, 3.775184], [5.496338, 0.00026, 5.830778], [2.968162, 2.82176, 5.830778], [0.0, 0.0, 0.0], [2.8215, 2.8215, 0.0], [-0.0, 0.0, 3.887185], [2.8215, 2.8215, 3.887185], [2.840936, 0.000621, 1.943593], [-0.019436, 2.822121, 1.943593], [2.802064, -0.000621, 5.830778], [0.019436, 2.820879, 5.830778]]}}, {"material": "Sr₀.₅Pb₀.₅HfO₃", "is_an_ordered_model_of_an_alloy": true, "strains_along_the_cell_vectors_in_the_plane_percent": [-2.66, -2.66], "principal_strains_in_the_plane_percent": [-2.66, -2.66], "strain_along_the_growth_percent": 2.63, "mean_bonds_A": {"Hf–O": 2.069}, "mean_B_O_B_angles_degrees": {"in the plane": 153.6, "across the plane": 172.0}, "electronic_permittivity_r2scan": 4.93, "share_of_exact_exchange": 0.203, "orbitals_of_the_edges_r2scan": {"valence": {"O 2p": 0.756, "Pb 6s": 0.237}, "conduction": {"O 2s": 0.117, "O 2p": 0.098, "Hf 5s": 0.006, "Hf 6s": 0.011, "Hf 5d": 0.05, "Sr 5s": 0.056, "Pb 6p": 0.656}}, "gap_eV": {"r²SCAN": 3.683, "HSE06": 4.276, "dielectric-dependent hybrid": 4.632, "that hybrid with spin–orbit coupling": 3.877}, "structure_before_relaxing_A": {"symbols": ["O", "O", "O", "O", "O", "O", "O", "O", "O", "O", "O", "O", "Hf", "Hf", "Hf", "Hf", "Sr", "Pb", "Sr", "Pb"], "cell": [[5.643, 0.0, 0.0], [0.0, 5.643, 0.0], [0.0, 0.0, 8.331513]], "positions": [[1.269675, 1.551825, -0.208293], [4.091175, 1.269675, 0.208293], [1.551825, 4.373325, -0.208293], [4.373325, 4.091175, 0.208293], [0.282143, 0.0, 2.082878], [2.539357, 2.8215, 2.082878], [1.551825, 1.269675, 4.374049], [4.373325, 1.551825, 3.957464], [1.269675, 4.091175, 4.374049], [4.091175, 4.373325, 3.957464], [-0.282143, 0.0, 6.248635], [3.103643, 2.8215, 6.248635], [0.0, 0.0, 0.0], [2.8215, 2.8215, 0.0], [0.0, 0.0, 4.165756], [2.8215, 2.8215, 4.165756], [2.8215, 0.0, 2.082878], [0.0, 2.8215, 2.082878], [2.8215, 0.0, 6.248635], [0.0, 2.8215, 6.248635]]}, "structure_after_relaxing_A": {"symbols": ["O", "O", "O", "O", "O", "O", "O", "O", "O", "O", "O", "O", "Hf", "Hf", "Hf", "Hf", "Sr", "Pb", "Sr", "Pb"], "cell": [[5.643, 0.0, 0.0], [0.0, 5.643, 0.0], [0.0, -0.034654, 8.41367]], "positions": [[1.098624, 1.689045, 8.322818], [3.892797, 1.072461, 0.077017], [1.750203, 4.535886, 8.336653], [4.544376, 3.919302, 0.090852], [0.131421, -0.008663, 2.103418], [2.659625, 2.812837, 2.103418], [1.750203, 1.055134, 4.283852], [4.544376, 1.706372, 4.115983], [1.098624, 3.901975, 4.297687], [3.892797, 4.553213, 4.129818], [5.511579, -0.02599, 6.310253], [2.983375, 2.79551, 6.310253], [-0.0, 0.0, -0.0], [2.8215, 2.8215, -0.0], [-0.0, -0.017327, 4.206835], [2.8215, 2.804173, 4.206835], [2.80813, -0.008663, 2.103418], [0.065913, 2.812837, 2.103418], [2.83487, -0.02599, 6.310253], [-0.065913, 2.79551, 6.310253]]}}], "superlattice": {"thicknesses_A": {"PbTiO₃": 21.4, "Sr₀.₅Pb₀.₅HfO₃": 27.3}, "atoms_held": [1, 3, 6, 8, 11, 14, 17, 20, 23, 26, 29, 31, 34, 36, 39, 42, 45, 48, 51, 53, 56, 59, 63, 66, 70, 73, 76, 79, 82, 85, 89, 92, 95, 98, 102, 105, 108, 111, 115, 118], "structure_before_relaxing_A": {"symbols": ["O", "O", "O", "O", "O", "O", "O", "O", "O", "O", "O", "O", "O", "O", "O", "O", "O", "O", "O", "O", "O", "O", "O", "O", "O", "O", "O", "O", "O", "O", "O", "O", "O", "Ti", "Ti", "Ti", "Ti", "Ti", "Ti", "Ti", "Ti", "Ti", "Ti", "Ti", "Pb", "Pb", "Pb", "Pb", "Pb", "Pb", "Pb", "Pb", "Pb", "Pb", "Pb", "O", "O", "O", "O", "O", "O", "O", "O", "O", "O", "O", "O", "O", "O", "O", "O", "O", "O", "O", "O", "O", "O", "O", "O", "O", "O", "O", "O", "O", "O", "O", "O", "O", "O", "O", "O", "O", "O", "O", "Hf", "Hf", "Hf", "Hf", "Hf", "Hf", "Hf", "Hf", "Hf", "Hf", "Hf", "Hf", "Hf", "Sr", "Sr", "Sr", "Pb", "Pb", "Pb", "Sr", "Sr", "Sr", "Sr", "Pb", "Pb", "Pb"], "cell": [[5.643, 0.0, 0.0], [0.0, 5.643, 0.0], [0.0, -0.112625, 48.723948]], "positions": [[1.410413, 1.298432, 48.611947], [1.410413, 1.411057, 7.66237], [1.410413, 1.411057, 15.436741], [4.231913, 1.410443, 7.886372], [4.231913, 1.410443, 15.660743], [1.411087, 4.119932, 48.611947], [1.411087, 4.232557, 7.66237], [1.411087, 4.232557, 15.436741], [4.232587, 4.231943, 7.886372], [4.232587, 4.231943, 15.660743], [0.146662, -0.00026, 1.943593], [0.146662, -0.00026, 9.717964], [0.146662, -0.00026, 17.492335], [2.674838, 2.82124, 1.943593], [2.674838, 2.82124, 9.717964], [2.674838, 2.82124, 17.492335], [1.410413, 1.411057, 3.999187], [1.410413, 1.411057, 11.773558], [1.410413, 1.411057, 19.547929], [4.231913, 1.410443, 3.775184], [4.231913, 1.410443, 11.549555], [4.231913, 1.410443, 19.323926], [1.411087, 4.232557, 3.999187], [1.411087, 4.232557, 11.773558], [1.411087, 4.232557, 19.547929], [4.232587, 4.231943, 3.775184], [4.232587, 4.231943, 11.549555], [4.232587, 4.231943, 19.323926], [5.496338, 0.00026, 5.830778], [5.496338, 0.00026, 13.605149], [2.968162, 2.82176, 5.830778], [2.968162, 2.82176, 13.605149], [2.968162, 2.82176, 21.37952], [-0.0, -0.0, 0.0], [-0.0, -0.0, 7.774371], [-0.0, -0.0, 15.548742], [2.8215, 2.8215, 7.774371], [2.8215, 2.8215, 15.548742], [-0.0, -0.0, 3.887185], [-0.0, -0.0, 11.661556], [-0.0, -0.0, 19.435927], [2.8215, 2.8215, 3.887185], [2.8215, 2.8215, 11.661556], [2.8215, 2.8215, 19.435927], [2.840936, 0.000621, 1.943593], [2.840936, 0.000621, 9.717964], [2.840936, 0.000621, 17.492335], [5.623564, 2.822121, 1.943593], [5.623564, 2.822121, 9.717964], [5.623564, 2.822121, 17.492335], [2.802064, -0.000621, 5.830778], [2.802064, -0.000621, 13.605149], [0.019436, 2.820879, 5.830778], [0.019436, 2.820879, 13.605149], [0.019436, 2.820879, 21.37952], [1.098624, 1.715035, 23.392086], [1.098624, 1.680381, 31.805756], [1.098624, 1.645727, 40.219426], [3.892797, 1.063797, 23.559955], [3.892797, 1.029143, 31.973625], [3.892797, 0.994489, 40.387295], [3.892797, 1.072461, 0.077017], [1.750203, 4.561876, 23.405921], [1.750203, 4.527222, 31.819591], [1.750203, 4.492568, 40.233261], [4.544376, 3.910638, 23.57379], [4.544376, 3.875984, 31.98746], [4.544376, 3.84133, 40.40113], [4.544376, 3.919302, 0.090852], [0.131421, -0.017327, 25.586356], [0.131421, -0.051981, 34.000026], [0.131421, -0.086635, 42.413696], [2.659625, 2.804173, 25.586356], [2.659625, 2.769519, 34.000026], [2.659625, 2.734865, 42.413696], [1.750203, 1.04647, 27.76679], [1.750203, 1.011816, 36.18046], [1.750203, 0.977162, 44.59413], [4.544376, 1.697708, 27.598921], [4.544376, 1.663054, 36.012591], [4.544376, 1.6284, 44.426261], [1.098624, 3.893311, 27.780625], [1.098624, 3.858657, 36.194295], [1.098624, 3.824003, 44.607965], [3.892797, 4.544549, 27.612756], [3.892797, 4.509895, 36.026426], [3.892797, 4.475241, 44.440096], [5.511579, 0.0, 21.379521], [5.511579, -0.034654, 29.793191], [5.511579, -0.069308, 38.206861], [5.511579, -0.103962, 46.620531], [2.983375, 2.786846, 29.793191], [2.983375, 2.752192, 38.206861], [2.983375, 2.717538, 46.620531], [-0.0, -0.008664, 23.482938], [-0.0, -0.043318, 31.896608], [-0.0, -0.077972, 40.310278], [2.8215, 2.812836, 23.482938], [2.8215, 2.778182, 31.896608], [2.8215, 2.743528, 40.310278], [2.8215, 2.8215, -0.0], [-0.0, -0.025991, 27.689773], [-0.0, -0.060645, 36.103443], [-0.0, -0.095299, 44.517113], [2.8215, 2.795509, 27.689773], [2.8215, 2.760855, 36.103443], [2.8215, 2.726201, 44.517113], [2.80813, -0.017327, 25.586356], [2.80813, -0.051981, 34.000026], [2.80813, -0.086635, 42.413696], [0.065913, 2.804173, 25.586356], [0.065913, 2.769519, 34.000026], [0.065913, 2.734865, 42.413696], [2.83487, 0.0, 21.379521], [2.83487, -0.034654, 29.793191], [2.83487, -0.069308, 38.206861], [2.83487, -0.103962, 46.620531], [5.577087, 2.786846, 29.793191], [5.577087, 2.752192, 38.206861], [5.577087, 2.717538, 46.620531]]}, "structure_after_relaxing_A": {"symbols": ["O", "O", "O", "O", "O", "O", "O", "O", "O", "O", "O", "O", "O", "O", "O", "O", "O", "O", "O", "O", "O", "O", "O", "O", "O", "O", "O", "O", "O", "O", "O", "O", "O", "Ti", "Ti", "Ti", "Ti", "Ti", "Ti", "Ti", "Ti", "Ti", "Ti", "Ti", "Pb", "Pb", "Pb", "Pb", "Pb", "Pb", "Pb", "Pb", "Pb", "Pb", "Pb", "O", "O", "O", "O", "O", "O", "O", "O", "O", "O", "O", "O", "O", "O", "O", "O", "O", "O", "O", "O", "O", "O", "O", "O", "O", "O", "O", "O", "O", "O", "O", "O", "O", "O", "O", "O", "O", "O", "O", "Hf", "Hf", "Hf", "Hf", "Hf", "Hf", "Hf", "Hf", "Hf", "Hf", "Hf", "Hf", "Hf", "Sr", "Sr", "Sr", "Pb", "Pb", "Pb", "Sr", "Sr", "Sr", "Sr", "Pb", "Pb", "Pb"], "cell": [[5.643, 0.0, 0.0], [0.0, 5.643, 0.0], [0.0, -0.112625, 48.723948]], "positions": [[1.290224, 1.306309, 48.477598], [1.410413, 1.411057, 7.66237], [1.492446, 1.39825, 15.470569], [4.231913, 1.410443, 7.886372], [4.309287, 1.414468, 15.618722], [1.478979, 4.244309, 48.49191], [1.411087, 4.232557, 7.66237], [1.484114, 4.227983, 15.469161], [4.232587, 4.231943, 7.886372], [4.305663, 4.222744, 15.631933], [0.129803, -0.094851, 1.911055], [0.146662, -0.00026, 9.717964], [0.177041, -0.005955, 17.505265], [2.716289, 2.678354, 1.965063], [2.674838, 2.82124, 9.717964], [2.877456, 2.790478, 17.506864], [1.428867, 1.317323, 3.980122], [1.410413, 1.411057, 11.773558], [1.510147, 1.371868, 19.529735], [4.221712, 1.31912, 3.805276], [4.231913, 1.410443, 11.549555], [4.306673, 1.403816, 19.44439], [1.410079, 4.144561, 3.959425], [1.411087, 4.232557, 11.773558], [1.482524, 4.226441, 19.513458], [4.249019, 4.141014, 3.777217], [4.232587, 4.231943, 11.549555], [4.281784, 4.246214, 19.408238], [5.513621, -0.098404, 5.825486], [5.496338, 0.00026, 13.605149], [2.95798, 2.738268, 5.831435], [2.968162, 2.82176, 13.605149], [2.987351, 2.840435, 21.404296], [-0.011482, 0.059364, -0.14443], [0.0, 0.0, 7.774371], [-0.139348, 0.008965, 15.56124], [2.8215, 2.8215, 7.774371], [2.7004, 2.829013, 15.542953], [-0.003878, 0.153364, 3.856163], [0.0, 0.0, 11.661556], [-0.130936, 0.014062, 19.465404], [2.82179, 2.956263, 3.893027], [2.8215, 2.8215, 11.661556], [2.664452, 2.832203, 19.468613], [2.798004, 0.205314, 1.958301], [2.840936, 0.000621, 9.717964], [2.575802, 0.045911, 17.506479], [5.621009, 3.110297, 1.942731], [5.623564, 2.822121, 9.717964], [5.352322, 2.860993, 17.503519], [2.810058, 0.189259, 5.846147], [2.802064, -0.000621, 13.605149], [0.006787, 3.025895, 5.841058], [0.019436, 2.820879, 13.605149], [-0.157369, 2.87448, 21.374066], [1.084439, 1.724095, 23.397206], [1.098624, 1.680381, 31.805756], [1.098125, 1.647217, 40.209638], [3.887541, 1.065615, 23.528616], [3.892797, 1.029143, 31.973625], [3.89358, 1.000248, 40.388229], [4.109868, 1.179599, -0.058367], [1.755843, 4.574081, 23.466138], [1.750203, 4.527222, 31.819591], [1.747398, 4.495828, 40.222242], [4.543418, 3.90608, 23.587687], [4.544376, 3.875984, 31.98746], [4.53936, 3.848335, 40.393226], [4.418153, 4.101255, -0.007195], [0.104329, 0.058019, 25.596505], [0.131421, -0.051981, 34.000026], [0.142532, -0.108155, 42.409957], [2.682215, 2.758916, 25.597332], [2.659625, 2.769519, 34.000026], [2.642706, 2.742702, 42.397094], [1.748775, 1.046735, 27.785024], [1.750203, 1.011816, 36.18046], [1.744817, 0.979941, 44.599213], [4.547891, 1.702026, 27.638482], [4.544376, 1.663054, 36.012591], [4.536524, 1.630999, 44.392915], [1.101873, 3.897827, 27.759592], [1.098624, 3.858657, 36.194295], [1.08562, 3.825881, 44.605763], [3.892149, 4.544939, 27.607907], [3.892797, 4.509895, 36.026426], [3.889352, 4.481251, 44.406945], [5.592352, -0.06825, 21.405577], [5.513285, -0.059069, 29.797247], [5.511579, -0.069308, 38.206861], [5.481333, -0.193282, 46.618379], [2.975848, 2.8011, 29.797657], [2.983375, 2.752192, 38.206861], [3.001933, 2.744283, 46.563515], [-0.005584, -0.00758, 23.50246], [0.0, -0.043318, 31.896608], [-0.000916, -0.07208, 40.306604], [2.801506, 2.813856, 23.505077], [2.8215, 2.778182, 31.896608], [2.817933, 2.747693, 40.30161], [2.810198, 2.851705, -0.103512], [-0.001696, -0.027517, 27.69993], [0.0, -0.060645, 36.103443], [-0.008509, -0.074234, 44.505553], [2.821479, 2.793949, 27.699266], [2.8215, 2.760855, 36.103443], [2.819923, 2.733441, 44.487939], [2.809946, -0.011103, 25.594108], [2.80813, -0.051981, 34.000026], [2.801368, -0.076343, 42.403897], [0.051407, 2.755928, 25.592104], [0.065913, 2.769519, 34.000026], [0.057927, 2.768392, 42.408946], [2.762705, 0.018034, 21.367667], [2.838005, -0.035257, 29.799008], [2.83487, -0.069308, 38.206861], [2.817103, -0.093399, 46.633337], [5.58298, 2.802676, 29.796692], [5.577087, 2.752192, 38.206861], [5.601768, 2.845957, 46.628023]]}}, "run_times": ["r²SCAN relaxation of a strained layer in the DFT code, 4 runs (20 atoms): 21 to 46 s each on 16 vCPUs (AMD EPYC).", "r²SCAN bands and permittivity of a strained layer in the DFT code, 2 runs (20 atoms): 64 to 212 s each on 16 vCPUs (AMD EPYC, Intel Xeon).", "r²SCAN, HSE06, dielectric-dependent hybrid and spin–orbit levels of a strained layer in the DFT code, 2 runs (20 atoms): 160 to 257 s each on 16 vCPUs (AMD EPYC, Intel Xeon).", "r²SCAN relaxation of the superlattice (120 atoms): 842 s on 16 vCPUs (Intel Xeon)."]}